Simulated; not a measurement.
{"formula": "KTlAgCl3", "space_group": "P2_1/m", "property": "orbital make-up of the electronic states", "method": {"name": "r²SCAN+rVV10, with Löwdin's projections of the states", "program": "our DFT code", "known_error": "In our tests on 61 crystals, our DFT code and VASP agreed within 0.05 eV on a centre and 1 point on a share nine times in ten, but another choice of orbitals often changes a share by 10 to 60% of itself, and typically moves a centre by 0.1 eV, or by 0.3 for an early metal's d and 0.7 for a metal's p."}, "notes": ["Our DFT code projects the states on free atoms' orbitals, made orthogonal by Löwdin's method, and our own script averages over energy, so counts and shares are approximate.", "A shell's centre is the mean energy of the middle 80% of its filled states, over all its element's atoms, and its marks are the means around their 10% and 90% points. Its count includes its share of the bonds, so a formally empty shell has one too.", "Energies are from the valence-band top, and states are counted down to −12 eV, or −17 for K 3p, Tl 6s, Tl 6p and Cl 3p. A shell may have gaps between its marks, so its centre is a mean and needn't be a level. Weight in a distant band can pull a mark far out, and the centre too.", "The shares of the highest filled and the lowest empty state are means over any states that are degenerate with them. Those within 0.3 eV can differ, since a flatter band nearby can outweigh that state.", "These states are calculated without spin–orbit coupling, which would split Tl 6p.", "The remaining notes are on the crystal's structure and ground state.", "r²SCAN+rVV10 puts Cu's and Ag's filled d levels too high, so such a compound's gap is typically 1 to 2 eV too narrow, and can close."], "caution": "Some of these results are doubtful; see the notes after them.", "values": {"filled_shells": {"K 3p": {"electrons_per_atom": 6.0, "centre_eV": -11.75, "lower_mark_eV": -11.8, "upper_mark_eV": -11.7}, "Tl 6s": {"electrons_per_atom": 1.9, "centre_eV": -3.06, "lower_mark_eV": -4.6, "upper_mark_eV": -0.2}, "Tl 6p": {"electrons_per_atom": 0.8, "centre_eV": null, "lower_mark_eV": null, "upper_mark_eV": -1.0}, "Ag 4d": {"electrons_per_atom": 9.9, "centre_eV": -2.12, "lower_mark_eV": -3.6, "upper_mark_eV": -0.5}, "Cl 3p": {"electrons_per_atom": 5.6, "centre_eV": -1.81, "lower_mark_eV": -3.7, "upper_mark_eV": -0.5}}, "shares_within_0.3_eV_of_the_valence_band_top_percent": {"Cl 3p": 56, "Ag 4d": 23, "Tl 6s": 17, "Tl 6p": 2, "the rest": 2}, "shares_within_0.3_eV_of_the_conduction_band_bottom_percent": {"Tl 6p": 25, "Cl 3p": 20, "Tl 6s": 4, "Ag 4d": 1, "the rest": 50}, "shares_of_the_highest_filled_state_percent": {"Cl 3p": 57, "Ag 4d": 21, "Tl 6s": 19, "Tl 6p": 2, "the rest": 2}, "shares_of_the_lowest_empty_state_percent": {"Tl 6p": 26, "Cl 3p": 19, "Tl 6s": 3, "Ag 4d": 1, "the rest": 51}}, "structure": {"cell": {"a": 8.988, "b": 4.278, "c": 9.317, "beta": 95.26}, "sites": [["K", "2e", 0.1361, 0.25, 0.1739], ["Tl", "2e", 0.6603, 0.25, 0.2047], ["Ag", "2e", 0.5713, 0.25, 0.5958], ["Cl", "2e", 0.1087, 0.25, 0.8443], ["Cl", "2e", 0.2892, 0.25, 0.491], ["Cl", "2e", 0.6202, 0.25, 0.8689]], "relaxed_in": "r²SCAN+rVV10", "starting_structure": "a calculated one from the Alexandria database"}, "ground_state": {"method": "r²SCAN+rVV10", "program": "our DFT code", "energy_above_hull_meV_per_atom": 49, "magnetic_order": "none"}, "notes_on_the_results": {"notes": ["Part of Tl 6p lies far down, among the s bands, which pull its lower mark down to −14.0 eV, and can pull its centre too, which comes out at −4.20 eV, so neither is given as a value.", "The highest energy at which K 3p holds most of the states is −11.62 eV, and the next band begins 1.95 eV above that.", "The rest of the states lies in shells that aren't named, such as most elements' outer s, or in no orbital, as between the atoms. At the conduction-band bottom it is so large that the named shells are a poor description. Most metals' empty p shells aren't projected on, so their neighbours' counts and shares take in part of that weight."]}, "run_times": {"this_property": ["Our DFT code, r²SCAN+rVV10 single point with density of states (12 atoms, 54 k-points, 546-point k-mesh for the density of states): 30 s on 16 vCPUs (Intel Xeon)."]}}